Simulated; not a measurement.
{"formula": "CaCoZn3", "space_group": "Cmcm", "property": "plasma frequency and Fermi velocity", "method": {"name": "r²SCAN", "program": "The DFT code and BoltzTraP2 26.3.1", "known_error": "In our tests on 28 metals, its plasma frequencies missed the measured ones by 13% in the median and were mostly too high, most of all in the magnets Fe and FeSn, at 1.7 and 2.6 times the measured."}, "notes": ["BoltzTraP2 interpolated the bands from 1866 irreducible k-points. The sums over the Fermi surface are at 300 K, without spin–orbit coupling. The plasma frequency is Drude's, unscreened. All electrons are taken to have one mean free path λ, which isn't calculated. Correlations that make electrons heavier are left out.", "These are the figures of the magnetic order that is given, and can change much with that order.", "The remaining notes are on the crystal's structure and ground state.", "r²SCAN puts the magnetic metals Cr, Fe and Co too low in energy beside many of their compounds, so one that has been made can seem unstable, most of all where that element is among its competing phases.", "r²SCAN can give a metal moments that are too large, or that the real one lacks, and can choose the wrong order."], "caution": "The crystal's structure or ground state is in some doubt; see the notes after the results.", "structure": {"cell": {"a": 5.924, "b": 11.663, "c": 4.907}, "sites": [["Ca", "4c", 0, 0.3916, 0.25], ["Co", "4a", 0, 0, 0], ["Zn", "4c", 0, 0.8115, 0.25], ["Zn", "8g", 0.2218, 0.1448, 0.25]], "relaxed_in": "r²SCAN", "starting_structure": "a calculated one from the Alexandria database"}, "values": {"plasma_frequency_eV": 2.67, "rms_fermi_velocity_1e5_m_per_s": 3.63, "resistivity_times_mean_free_path_1e-16_ohm_m2": 27.8, "lowest_plasma_frequency_eV": 2.62, "highest_plasma_frequency_eV": 2.74, "resistivity_times_mean_free_path_along_best_axis_1e-16_ohm_m2": 26.1, "resistivity_times_mean_free_path_along_worst_axis_1e-16_ohm_m2": 28.8}, "ground_state": {"method": "r²SCAN", "program": "dft", "energy_above_hull_meV_per_atom": 82, "magnetic_order": "antiferromagnetic", "kind_of_order_is_decided_in_this_method": false}, "notes_on_the_results": {"notes": ["The plasma frequency is 2.74 eV along a, 2.64 along c and 2.62 along b, with a root mean square of 2.67. On their own k-mesh, these sums have 0.35 states per eV and atom at the Fermi level.", "The resistivity times λ is 26.1 × 10⁻¹⁶ Ω m² along a, 28.8 along c and 28.8 along b, with a harmonic mean of 27.8.", "The remaining notes are on the crystal's structure and ground state.", "The magnetic order is undecided, since the lowest states are too close to rank with confidence."]}, "run_times": {"this_property": ["r²SCAN single point with band energies, 13 runs (20 atoms, 252 k-points, spin-polarised): from 38 s (bands at 48 k-points) to 2.0 min (bands at 320 k-points) on 16 vCPUs (AMD EPYC), summing to 18 min.", "BoltzTraP2, band interpolation and Boltzmann transport, 5 runs (20 atoms): from 4 s (18 bands, 48 irreducible k-points) to 30 s (20 bands, 1,866 irreducible k-points) on 4 vCPUs (AMD EPYC), summing to 53 s.", "Together these used 4.8 vCPU-hours."]}}